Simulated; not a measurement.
{"formula": "SrAl2Br8", "space_group": "P2/c", "property": "relaxed structure and formation energy", "method": {"name": "r²SCAN+rVV10", "program": "dft", "known_error": "On layered crystals in our tests, it missed measured formation enthalpies by 0.08 eV per atom and volumes by 1.9% on average. Its competing phases and elements may have used any of our builds. Put on one zero, their energies agreed within 0.13 meV per atom in nine of ten, but about one magnetic run in fifty ended in another state."}, "notes": ["DFT took every step of the relaxation. No distortion of lower symmetry was looked for, except any that an order of spins or orbitals brings, so the crystal may be unstable against one.", "The hull is built from a list of measured and predicted phases of these elements, in the same method. Most of those were relaxed by a learned potential and then loosely by DFT, which in a few left the potential's cell as it was.", "A label such as Br1 counts that element's sites, in the structure's order.", "The formation energy is relative to fcc Sr (ferromagnetic in r²SCAN+rVV10, unlike the real metal; the moments lower that metal by about 8 meV per Sr atom), fcc Al and solid Br₂.", "Our list of phases has no other structure of this formula, so none was compared.", "The gap of a halide in r²SCAN+rVV10 is typically 25 to 35% too narrow, by our tests."], "values": {"formation_energy_eV_per_atom": -1.593, "energy_above_hull_meV_per_atom": 0, "cohesive_energy_eV_per_atom": 3.53, "band_gap_eV": 4.64, "gap_is_direct": true, "least_direct_gap_eV": 4.64, "density_g_per_cm3": 3.64, "volume_Å3_per_atom": 32.42, "magnetic_order": "none", "dimensions_of_bonding": 2, "is_polar": false, "nearest_neighbours_Å": {"Al–Br": 2.31, "Sr–Br": 3.17}, "neighbours": {"Sr": "8 Br at 3.17 to 3.22 Å [SrBr₈ triangular dodecahedron]", "Al": "4 Br (3 at 2.31 and 1 at 2.32 Å) [AlBr₄ tetrahedron, angles 105 to 114°]", "Br1": "1 Al at 2.31 Å and 1 Sr at 3.22 Å", "Br2": "1 Al at 2.31 Å and 1 Sr at 3.21 Å", "Br3": "1 Al at 2.31 Å and 1 Sr at 3.17 Å", "Br4": "1 Al at 2.32 Å and 1 Sr at 3.19 Å"}, "shortest_distances_of_other_pairs_Å": {"Sr–Al": 3.99}, "lowest_mixture_of_other_formulas": [{"formula": "AlBr3", "space_group": "C2/m", "share_of_atoms": 0.727, "formation_energy_eV_per_atom": -1.246, "structure_is_by_analogy": true}, {"formula": "SrBr2", "space_group": "P4/n", "share_of_atoms": 0.273, "formation_energy_eV_per_atom": -2.424, "structure_is_from": "the Materials Project"}], "energy_above_that_mixture_meV_per_atom": -26}, "structure": {"cell": {"a": 7.167, "b": 7.365, "c": 13.528, "beta": 92.52}, "sites": [["Sr", "2e", 0, 0.165, 0.25], ["Al", "4g", 0.1773, 0.255, 0.9145], ["Br", "4g", 0.1293, 0.1705, 0.6171], ["Br", "4g", 0.2658, 0.4904, 0.3282], ["Br", "4g", 0.2374, 0.3284, 0.0791], ["Br", "4g", 0.3522, 0.0069, 0.8679]], "relaxed_in": "r²SCAN+rVV10", "before_relaxation": {"source": "a guess, made by putting other elements into another crystal's structure, and relaxing or resizing it with learned potentials", "space_group": "P2/c", "cell": {"a": 7.844, "b": 7.415, "c": 13.41, "beta": 94.57}, "sites": [["Sr", "2e", 0, 0.1543, 0.25], ["Al", "4g", 0.1754, 0.2618, 0.9223], ["Br", "4g", 0.1072, 0.1794, 0.6107], ["Br", "4g", 0.2443, 0.4723, 0.3443], ["Br", "4g", 0.2456, 0.3095, 0.0915], ["Br", "4g", 0.335, 0.0252, 0.865]]}}, "notes_on_the_results": {"notes": ["Through its 8 Br, Sr shares edges with 2 Al, and corners with 4 Al. Through its 4 Br, Al shares an edge with 1 Sr, and corners with 2 Sr.", "The strongest bonds, judged by their lengths, form layers, and the shortest contact between those is Br–Br at 3.88 Å.", "The AlBr₃ in the mixture lies 26 meV per atom below a measured form, which is in space group P2_1/c (COD 1557154).", "No moments survive from a start with parallel spins.", "The band gap is direct, at Γ."]}, "run_times": {"relaxation_and_ground_state": ["The learned potential PET-MAD, first guess at the structure, which DFT may not use (22 atoms): 11 s on 4 vCPUs (Intel Xeon).", "r²SCAN+rVV10 single point, 2 runs (22 atoms, spin-polarised): 6 s (12 k-points) and 10 s (18 k-points) on 16 vCPUs (AMD EPYC).", "r²SCAN+rVV10 relaxation, 6 runs (22 atoms): from 8 s (8 k-points, 4 steps) to 18 s (75 k-points, 2 steps) on 16 vCPUs (AMD EPYC), summing to 76 s.", "r²SCAN+rVV10 single point with band energies, 2 runs (22 atoms, 18 k-points): 7 s (bands at 11 k-points) and 14 s (bands at 42 k-points) on 16 vCPUs (AMD EPYC).", "Together these used 31 vCPU-minutes."]}}